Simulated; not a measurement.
{"formula": "K3SbSeS3", "space_group": "R3c", "property": "electric field gradients and quadrupole couplings", "method": {"name": "r²SCAN+rVV10", "program": "dft", "known_error": "In our tests on 74 crystals, 83 quadrupole couplings of various elements lay typically 10% from the measured ones, and within 25% four times in five, though small ones can be far off."}, "notes": ["The gradients are for atoms at rest. Vzz is the tensor's principal value of largest size. A coupling is the size of eQVzz/h, for the isotope's tabulated quadrupole moment Q (Stone, IAEA, INDC(NDS)-0833, 2021).", "Spin–orbit coupling is left out, which can move the gradients at and beside Sb. In our tests it moved some heavy elements' by next to nothing, and Bi's in Bi₂Se₃ by over half.", "The remaining notes are on the crystal's structure and ground state.", "The gap in r²SCAN+rVV10 is typically 20 to 30% too narrow, by our tests."], "values": {"sites": {"K": {"Vzz_1e21_V_per_m2": -2.19, "asymmetry": 0.37, "isotope": "39K", "quadrupole_coupling_size_MHz": 3.19, "highest_NQR_line_MHz": 1.63}, "Sb": {"Vzz_1e21_V_per_m2": -0.63, "asymmetry": 0.0, "Vzz_axis": "along c (towards a neighbouring Se)", "isotope": "121Sb", "quadrupole_coupling_size_MHz": 8.25, "highest_NQR_line_MHz": 2.47}, "Se": {"Vzz_1e21_V_per_m2": 47.3, "asymmetry": 0.0}, "S": {"Vzz_1e21_V_per_m2": 19.8, "asymmetry": 0.05, "isotope": "33S", "quadrupole_coupling_size_MHz": 33.3, "highest_NQR_line_MHz": 16.6}}}, "structure": {"cell": {"a": 11.052, "c": 13.24}, "sites": [["K", "18b", 0.0091, 0.4648, 0], ["Sb", "6a", 0, 0, 0.0052], ["Se", "6a", 0, 0, 0.1933], ["S", "18b", 0.1944, 0.4366, 0.6122]], "relaxed_in": "r²SCAN+rVV10", "starting_structure": "a calculated one, made by putting other elements into a structure from the Materials Project or the Crystallography Open Database and relaxing it with the learned potential PET-OMat"}, "ground_state": {"method": "r²SCAN+rVV10", "program": "dft", "energy_above_hull_meV_per_atom": 0, "magnetic_order": "none"}, "notes_on_the_results": {"notes": ["By Löwdin's projections, Sb's p orbital along the axis of Vzz holds 0.87 electrons, and the two across it 0.84 each on average. These counts move charge from anions to cations, so they compare only between sites with like neighbours, and to about 0.03 electron. In our tests an imbalance of under 0.2 electron followed the gradient poorly."]}, "run_times": {"this_property": ["r²SCAN+rVV10 single point with electric field gradients (16 atoms, 108 k-points): 12 s on 16 vCPUs (Intel Xeon).", "r²SCAN+rVV10 single point (16 atoms, 108 k-points): 14 s on 16 vCPUs (AMD EPYC).", "Together these used 6.9 vCPU-minutes."]}}